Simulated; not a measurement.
{"title": "Ir dissolved in Mo₂C", "series": ["Guests in Mo₂C, between the sites", "Guests in Mo₂C, on the C site", "Guests in Mo₂C, on the Mo site", "Ir in conducting carbides, between the sites", "Ir in conducting carbides, on a metal's site", "Ir in conducting carbides, on a non-metal's site"], "method": "Plane-wave PAW DFT in our DFT code, in a neutral periodic cell of the ideal crystal, of fixed size, at 0 K, with no zero-point energy or spin–orbit coupling. The learned potential PET-OMat-S 1.0 proposed starting structures, and gives none of the values. r²SCAN relaxed them with quicker settings: a 2×2×2 k-mesh, a smearing of 0.2 eV, coarser grids, larger cores for a host's late metals, and plane waves that fade out around 390 eV. r²SCAN's energies are single points at those structures, on a 6×6×5 mesh (interpolated from a coarser one) with that cutoff at 570 eV and a search for lower electronic and magnetic states, and are extrapolated from a smearing of 0.1 eV to none. PBEsol, RPBE and optB86b-vdW gave single points on the coarse mesh, with spin only where r²SCAN has moments and with those structures stretched to each one's own lattice, and take r²SCAN's correction for the mesh.", "definitions": "A solution energy is that of putting one guest atom in the crystal, and is positive where that costs energy. The guest comes from face-centred cubic Ir. A removed host atom goes to a reservoir at either of two limits. Each is where the host meets that pure element (body-centred cubic Mo; diamond) or, if that comes first, where the other element's vacancies cost nothing. Each method has its own limits, which are named as in r²SCAN. These are outer bounds, which ignore antisites, the host's other compounds and any that the guest would form. A relaxation volume is by how much the defect would swell the crystal at a fixed shape (which the bulk modulus also assumes), from the cell's pressure. The strain energy is roughly what that swelling would take off the solution energy, and hasn't been taken off. A route's highest saddle includes the making of any vacancy, and so is its activation energy in equilibrium, along its easiest direction. Routes and sites that aren't listed aren't compared, and may be lower.", "known_errors": "These solution energies haven't been checked against measurements. Interstitials' barriers in compounds haven't been checked against measurements. In compounds, activation energies were on average 51% off the measured ones, and 9 of 10 were too high. That misses our mark for the values. In tests, a final mesh 1.6 times as dense moved 9 solution energies by 0.03 eV on average (0.9% of their size, and 0.06 eV at most). Cells of twice the size moved 15 solution energies by 0.05 eV on average (1.4% of their size, and 0.19 eV at most). VASP in our DFT code's place moved 9 solution energies by 0.01 eV on average (0.3% of their size, and 0.03 eV at most).", "doubts": ["Some of these results are doubtful; see the notes after them."], "host": {"name": "Mo₂C", "structure": "anti-α-PbO₂ type", "space_group": "Pbcn (60)", "r²SCAN lattice constants, Å": [4.725, 6.052, 5.209], "r²SCAN bulk modulus, GPa": 308, "supercell": "144 sites, at least 12.05 Å from their images", "formation energy, eV per atom": {"r²SCAN": -0.17, "PBEsol": -0.2, "RPBE": -0.18, "optB86b-vdW": -0.19}, "r²SCAN mean Bader charges, e": {"Mo": 0.8, "C": -1.61}, "r²SCAN chemical potentials, in eV from the pure elements'": {"Mo-rich": {"Mo": 0.0, "C": -0.51}, "C-rich": {"Mo": -0.25, "C": 0.0}}}, "sites": {"on the Mo site": {"solution energy, eV": {"against pure Mo": {"r²SCAN": 1.19, "PBEsol": 1.25, "RPBE": 1.19, "optB86b-vdW": 1.22}, "Mo-rich": {"r²SCAN": 1.19, "PBEsol": 1.25, "RPBE": 1.19, "optB86b-vdW": 1.22}, "C-rich": {"r²SCAN": 0.94, "PBEsol": 0.95, "RPBE": 0.91, "optB86b-vdW": 0.94}}, "agreement": "r²SCAN, PBEsol, RPBE and optB86b-vdW put its value against pure Mo from 1.19 to 1.25 eV, a spread of 5% of r²SCAN's value.", "in r²SCAN": {"guest's nearest atoms' distances, Å": {"C": [2.07, 2.11, 2.12]}, "guest's Bader charge, e": -0.29, "guest's Bader volume, Å³": 17.2, "guest's moment, μB": 0.0, "relaxation volume, Å³": -0.8, "those distances in the perfect crystal, Å": {"C": [2.1, 2.1, 2.13]}, "guest's distance from the site, Å": 0.06, "largest move of a host atom, Å": 0.07, "strain energy of the fixed cell, eV": 0.0, "atoms around the guest (x y z from it, Å)": "C 1.17 -1.50 -0.82; C -1.21 1.51 -0.85; C -1.19 0.02 1.76; Mo 2.33 0.03 -1.73; Mo 0.01 1.50 -2.52; Mo -2.37 -1.50 0.91; Mo 2.38 -1.52 0.87; Mo -0.03 -1.51 -2.55; Mo -0.05 -2.97 0.05; Mo 2.37 1.55 0.90; Mo -2.40 1.52 0.88; Mo -2.43 0.05 -1.74; Mo 0.00 1.49 2.65; Mo -0.05 -1.51 2.64; Mo -0.05 3.05 0.04"}}, "on the C site": {"solution energy, eV": {"against pure C": {"r²SCAN": 4.93, "PBEsol": 5.34, "RPBE": 4.93, "optB86b-vdW": 5.06}, "Mo-rich": {"r²SCAN": 4.42, "PBEsol": 4.74, "RPBE": 4.38, "optB86b-vdW": 4.5}, "C-rich": {"r²SCAN": 4.93, "PBEsol": 5.34, "RPBE": 4.93, "optB86b-vdW": 5.06}}, "agreement": "r²SCAN, PBEsol, RPBE and optB86b-vdW put its value against pure C from 4.93 to 5.34 eV, a spread of 8% of r²SCAN's value.", "in r²SCAN": {"guest's nearest atoms' distances, Å": {"Mo": [2.3, 2.31, 2.33, 2.86, 2.86, 2.89, 2.91, 2.93, 2.95]}, "guest's Bader charge, e": -1.25, "guest's Bader volume, Å³": 18.5, "guest's moment, μB": 0.0, "relaxation volume, Å³": 14.9, "those distances in the perfect crystal, Å": {"Mo": [2.1, 2.1, 2.1, 2.1, 2.13, 2.13]}, "guest's distance from the site, Å": 1.18, "largest move of a host atom, Å": 0.64, "strain energy of the fixed cell, eV": 0.12, "atoms around the guest (x y z from it, Å)": "Mo -0.03 0.09 -2.30; Mo -0.04 2.00 1.15; Mo 0.19 -2.00 1.18; Mo 2.35 0.07 1.62; Mo 2.33 -1.41 -0.88; Mo -2.32 0.11 1.71; Mo 2.36 1.49 -0.84; Mo -2.32 1.54 -0.92; Mo -2.38 -1.48 -0.91; C -1.21 -3.00 -0.02; C -1.20 -1.48 2.63; C -1.25 -1.54 -2.69; C 1.27 1.57 2.66; Mo 0.03 -2.90 -1.72; C 1.29 1.64 -2.66; C -1.26 3.17 -0.06; Mo 0.01 0.07 3.45"}}, "added, as an interstitial": {"solution energy, eV": {"r²SCAN": 5.54, "PBEsol": 5.7, "RPBE": 5.5, "optB86b-vdW": 5.46}, "agreement": "r²SCAN, PBEsol, RPBE and optB86b-vdW put it from 5.46 to 5.70 eV, a spread of 4% of r²SCAN's value.", "in r²SCAN": {"form": "The guest lies off the sites, 1.53 Å from the nearest. Empty or shared site: Mo (1.5 Å from the guest). An atom of Mo (2.3 Å from the guest) lies off the sites, 2.09 Å from an atom of C.", "guest's nearest atoms' distances, Å": {"C": [2.26, 2.51, 2.68], "Mo": [2.29, 2.38, 2.49, 2.51, 2.72, 2.76]}, "guest's Bader charge, e": -0.75, "guest's Bader volume, Å³": 16.5, "guest's moment, μB": 0.0, "relaxation volume, Å³": 17.6, "atoms around the guest (x y z from it, Å)": "C 2.17 -0.15 -0.61; Mo 1.60 -0.51 1.56; Mo -1.60 1.76 0.13; Mo -1.50 -1.96 0.32; C -2.42 -0.16 -0.62; Mo 1.13 1.51 -1.66; C -0.12 -1.77 2.00; Mo 1.22 -1.83 -1.60; Mo -1.31 -0.14 -2.43; Mo -1.20 -0.14 2.78; C -0.06 2.97 -0.70; Mo 1.06 2.76 1.07; C -0.09 -3.20 -0.65; C 2.37 1.37 2.03; C -2.47 1.34 1.98", "strain energy of the fixed cell, eV": 0.17}}}, "compared": {"Mo-rich": {"lowest of these sites": {"r²SCAN": "Mo site", "PBEsol": "Mo site", "RPBE": "Mo site", "optB86b-vdW": "Mo site"}, "each route's highest saddle over the guest on its lowest site, eV": {"as an interstitial": {"r²SCAN": 5.15, "PBEsol": 5.17, "RPBE": 5.06, "optB86b-vdW": 4.97}, "by Mo vacancies": {"r²SCAN": 4.72, "PBEsol": 5.28, "RPBE": 4.66, "optB86b-vdW": 5.03}}, "lowest of these routes": {"r²SCAN": "by Mo vacancies", "PBEsol": "as an interstitial", "RPBE": "by Mo vacancies", "optB86b-vdW": "as an interstitial"}}, "C-rich": {"lowest of these sites": {"r²SCAN": "Mo site", "PBEsol": "Mo site", "RPBE": "Mo site", "optB86b-vdW": "Mo site"}, "each route's highest saddle over the guest on its lowest site, eV": {"as an interstitial": {"r²SCAN": 5.4, "PBEsol": 5.47, "RPBE": 5.34, "optB86b-vdW": 5.25}, "by Mo vacancies": {"r²SCAN": 4.46, "PBEsol": 4.97, "RPBE": 4.39, "optB86b-vdW": 4.75}}, "lowest of these routes": {"r²SCAN": "by Mo vacancies", "PBEsol": "by Mo vacancies", "RPBE": "by Mo vacancies", "optB86b-vdW": "by Mo vacancies"}}}, "notes_on_the_results": {"doubts": ["With the quicker settings r²SCAN also found a structure 0.48 eV under the lowest interstitial, in which the defect has come apart or disordered the host. It isn't counted.", "The route as an interstitial has doubts, which its own record lists."]}, "run_times": ["r²SCAN relaxation of the perfect supercell, in our DFT code (144 atoms): 133 s on 16 vCPUs (AMD EPYC).", "r²SCAN single points at the full cutoff, on the fine mesh with a search for lower electronic states, and on the coarse mesh, in our DFT code, 6 runs (144 to 145 atoms): 50 to 59 s each on one H100.", "single points in PBEsol, RPBE, optB86b-vdW, in our DFT code, 4 runs (144 to 145 atoms): 12 to 53 s each on one H100.", "relaxations of a reference crystal or molecule in each functional, in our DFT code, 8 runs (1 to 12 atoms): 8 to 58 s each on 8 vCPUs (AMD EPYC, Intel Xeon).", "a search for single sites' forms with the learned potential PET-OMat-S 1.0, which only proposes structures, 2 runs (144 atoms): 88 to 149 s each on 4 vCPUs (AMD EPYC).", "r²SCAN relaxations of one site, in our DFT code, 2 runs (144 atoms): 454 to 1,998 s each on 8 vCPUs (AMD EPYC 9755, Intel Xeon 6975P-C).", "a search for forms and paths with the learned potential PET-OMat-S 1.0, which only proposes structures (145 atoms): 865 s on 8 vCPUs (Intel Xeon).", "a stretch of the search for the lowest path, which is many r²SCAN relaxations and elastic bands, in our DFT code (145 atoms): 581 s on one H100."]}